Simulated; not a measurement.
{"formula": "Mn4GeS8", "space_group": "R-3m", "property": "band gap", "method": {"name": "HSE06, without phonons or spin–orbit coupling", "program": "dft", "known_error": "In our tests HSE06 left no gap in two magnets that are measured to have one of about 1 eV or more."}, "notes": ["The calculation keeps the crystal's symmetry, so it could miss a gap that needs orbitals or charges to order, or atoms to pair.", "The remaining notes are on the crystal's structure and ground state.", "Without a U, r²SCAN can turn an insulating sulfide or selenide with moments into a metal, as r²SCAN did GaV₄S₈ in our tests, though most such metals had no gap in HSE06 either.", "r²SCAN can give a metal moments that are too large, or that the real one lacks, and can choose the wrong order."], "caution": "The crystal's structure or ground state is in some doubt; see the notes after the results.", "structure": {"cell": {"a": 6.942, "c": 17.855}, "sites": [["Mn", "3a", 0, 0, 0], ["Mn", "9e", 0.5, 0, 0], ["Ge", "3b", 0, 0, 0.5], ["S", "6c", 0, 0, 0.2615], ["S", "18h", 0.1615, 0.8385, 0.5908]], "relaxed_in": "r²SCAN", "starting_structure": "a calculated one from the Alexandria database"}, "values": {"band_gap_eV": 0.0}, "ground_state": {"method": "r²SCAN", "program": "dft", "energy_above_hull_meV_per_atom": 79, "band_gap_eV": 0.0, "magnetic_order": "ferromagnetic"}, "notes_on_the_results": {"notes": ["Neither spin has a gap at the Fermi level in HSE06.", "The remaining notes are on the crystal's structure and ground state.", "Another structure of this formula, one built by analogy in space group F222, lies 10 meV per atom below the crystal.", "The Mn ions lie on a symmetry axis and, by a rough count from the net moment, may have their d level partly filled, and no run started from a Jahn–Teller distortion that alternates from ion to ion. So r²SCAN could have missed a gap that needs such a distortion, or an order of the orbitals or charges."]}, "run_times": {"this_property": ["HSE06 single point with band energies, 2 runs (13 atoms, 4×4×4 k-mesh, bands at 4 k-points, spin-polarised): 66 to 87 s each on 16 vCPUs (AMD EPYC).", "PBEsol+U single point, 6 runs (13 atoms, 16 k-points, spin-polarised): 6 to 11 s each on 4 vCPUs (AMD EPYC), summing to 49 s.", "PBEsol+U search for the lowest filling of the orbitals (13 atoms, 16 k-points, spin-polarised, light settings): 63 s on 4 vCPUs (AMD EPYC).", "Together these used 48 vCPU-minutes."]}}